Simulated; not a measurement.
{"step": "NiCp(NO)* → Ni(Cp)* + NO*", "covered_by": "Cl*, 6 in the cell, or 5.2 a nm²", "abbreviations": {"Cp": "cyclopentadienyl, C5H5"}, "face": "NiSi(111)", "about": "Part of a network of reactions for the thermal atomic layer deposition of NiSi on itself. The slab was cut from the crystal at rev-vdW-DF2's lattice (a = 5.156, b = 3.364, c = 5.600 Å), and is 8.2 Å thick, with its lowest 57% of atoms held and Ni and Si outermost. In rev-vdW-DF2 it had the lowest surface energy, by only 1 to 3%, of 39 endings of 9 low-index faces that aren't polar, each in its smallest cell, at chemical potentials midway between those of the film's equilibria with its two neighbouring solids. In rev-vdW-DF2's tests of this slab with Cl, CO and an adatom, a finer k-mesh than the energies' moved an energy of adsorption by up to 0.01 eV (0.8%), a wider cell (where the site was the same) by 0.009 eV (0.7%), and more held layers by 0.03 eV (2.3%), where the percentages are of those energies' mean size.", "method": "Plane-wave PAW DFT in our DFT code. rev-vdW-DF2 made the structures and vibrations, from starts that learned potentials proposed, and r²SCAN+rVV10, optB88-vdW and RPBE are single points on those structures. optB88-vdW is close kin to rev-vdW-DF2, so their agreement shows little. RPBE has no dispersion, so it binds large fragments too weakly, to the slab and to each other. A star marks what is adsorbed. Energies are electronic, with no zero-point energy unless they say so. PET-MAD ran with D3 dispersion. The slab is Ni42Si48, with its lowest 51 atoms held, in a cell of 1.16 nm² by 25 Å, with a dipole correction. Its k-mesh is 2×2 shifted for structures and 3×3 shifted for energies, which are extrapolated from a Gaussian smearing of 0.2 eV. Each energy had a search for lower electronic states. rev-vdW-DF2's also tested for a magnet, and the other methods have spin only where it found one. In a bond or a structure the slab's atoms are marked (s) and the layer's (l), and z is from the slab's highest atom under the layer alone. Atoms count as bonded within 1.22 times the sum of their covalent radii plus 0.1 Å, and hollows of different stacking aren't told apart. Wavenumbers are with the slab held still, so by the reduced mass the stretch of a bond to one of its atoms is too low, by up to about half where that atom is much the lighter. The layer is held still too, so the stretch of a heavy atom's bond to one of its light atoms can be several times too low. The layer's copies are spectators, and whatever the equation names is added to them. Every structure has that same count, which stay whole on the slab but are arranged anew, and its energy is taken against the layer alone, as its own search arranged it, which needn't be the lowest way. What is added can squeeze the spectators into the rest of a small cell, which can cost more than on a wide face at this coverage. Only a metal atom that is added, bare or in a complex, may bond to spectators, and not if one of its ligands is their like. Any other bond to one counts as another species, and so as another step. Whether such a layer would form, or last at a process's temperature, isn't tested here. Each reactant and product is at its lowest found, in a cell of its own with the whole layer. But NiCp(NO)* was sought by landing the free molecule, so a lower form may lie behind a barrier. A path may pass through such a form, and the values still count from the given one.", "the_layer_alone_in_rev-vdW-DF2": {"copies_by_their_bonds": {"Cl to 1 Si": 6}}, "search": "The learned potential PET-MAD began 18 scans and 40 guesses with the bonds half made, tried tops in 96 further arrangements of the spectators, and refined the lowest. DFT tried 3 of its lowest paths, and a lower one may exist. Moves between sites, of the spectators too, are taken to be faster than the step.", "known_errors": ["Against 15 barriers of small molecules on Ru, Rh, Ir and NiAl, derived from measurements (three are those of functionals that match molecular beams, one of them RPBE), the mean absolute error was 0.41 eV (46% of the mean size) in rev-vdW-DF2, 0.50 (55%) in r²SCAN+rVV10, 0.35 (39%) in optB88-vdW and 0.16 (18%) in RPBE. On average rev-vdW-DF2 put the 7 from the gas 0.56 eV (77%) too low, the 5 splittings on the surface 0.29 eV (31%) too low and the 3 recombinations 0.28 eV (22%) too high. In rev-vdW-DF2, 29 differences between them of over 0.2 eV (0.87 on average) were 58% off, and 86% had the right sign. So rev-vdW-DF2 missed our pass mark (0.2 eV and 25%, with differences under 50% off and 85% right in sign). RPBE met it. Trends between faces are barely tested. No measured case had a halogen, a precursor or a large ligand, or was on Mo or a silicide.", "In all 26 whole reactions that were checked against tabulated enthalpies (of metal halides, carbonyls and RuO₄), all four methods put the way from the gaseous precursor to the film too far uphill, by a mean 1.6 to 1.9 eV a molecule (47% to 57% of the mean size). Their spread doesn't show this error, and how it's shared among the steps is unknown.", "That check is of clean faces. Among spectators only two values were checked, water's binding among O on Ru and CO's barrier to burning among O on Rh (with 0.44 of a layer, against the measured 0.5), and the mean absolute error was 0.18 eV (20% of the mean size) in rev-vdW-DF2, 0.33 (37%) in r²SCAN+rVV10, 0.18 (21%) in optB88-vdW and 0.27 (30%) in RPBE. These are too few for a pass.", "A lower arrangement may exist. A fragment that is no step's reactant has seldom had such a start.", "Of 161 random states and tops on covered faces, a search twice as long from another seed found one lower by over 0.1 eV for 29 (18%), by 1.12 eV at most, and only a higher one for 25. It found one for 1 of the 2 that had none.", "In 14 random cases with no spin in the narrower cells, VASP's r²SCAN+rVV10 gave the saddles' heights over their two ends within 0.008 eV of this program's on average (1.0% of their mean size), and 0.04 eV at worst."], "outcome": "The top is a saddle that was converged on DFT's forces, with a negative curvature along its mode. DFT relaxations from its two sides gave the structures before and after it. Those could stop at 0.05 eV/Å, so either may be a shelf and no true minimum.", "top_above_the_reactants_eV": {"covered": {"rev-vdW-DF2": 0.62, "r²SCAN+rVV10": 0.53, "optB88-vdW": 0.57, "RPBE": 0.57, "range": "0.09 eV, 16% of their mean size (0.09 eV without RPBE)"}, "clean": {"rev-vdW-DF2": 0.27, "r²SCAN+rVV10": 0.36, "optB88-vdW": 0.28, "RPBE": 0.31}}, "top_above_the_free_molecule_eV": {"covered": {"rev-vdW-DF2": -1.17, "r²SCAN+rVV10": -1.7, "optB88-vdW": -1.31, "RPBE": 0.99, "range": "2.69 eV, 208% of their mean size (0.53 eV without RPBE)", "signs": "differ, but only by RPBE's"}, "clean": {"rev-vdW-DF2": -2.5, "r²SCAN+rVV10": -2.9, "optB88-vdW": -2.57, "RPBE": -1.02}}, "rise_of_the_top_from_the_clean_face_eV": {"rev-vdW-DF2": 1.32, "r²SCAN+rVV10": 1.2, "optB88-vdW": 1.26, "RPBE": 2.0, "range": "0.80 eV, 55% of their mean size (0.12 eV without RPBE)", "signs": "agree"}, "entrance": "PET-MAD pressed the molecule through the layer onto the slab and lifted it off in several ways, and DFT relaxed only the highest point of the lowest one or two, with the height of its centre held and springs that keep its bonds from stretching far, which can raise it. A point whose layer then moved by over 0.8 Å is passed over, so the easiest way in may be lower. It lay 4.6 Å from the slab, and at -0.18 eV against the free molecule in rev-vdW-DF2. So no clear barrier over the gas was seen, but the potential may hide one further in.", "rates": {"about": "By transition-state theory, at kT/h over the highest in free energy of the top and the two sides, with no tunnelling, diffusion or count of equivalent paths. Where two fragments meet, a constant is per site, and is to be multiplied by both coverages. The adsorbate's atoms vibrate harmonically on a rigid slab, with imaginary modes and those under 50 cm⁻¹ raised to that, which understates the entropy of what is loosely bound. They leave out the layer's own vibrations and the entropy of its arrangements. The products apart have no energy here, so no rise to them is counted.", "°C": [200, 300, 400], "forward": {"rev-vdW-DF2_zero_point_change_to_the_top_eV": -0.01, "rev-vdW-DF2_prefactor_over_the_top_at_300_°C_per_s": "3.5e+12", "log10_rate_constant_per_s": {"rev-vdW-DF2": [6.1, 7.2, 8.0], "r²SCAN+rVV10": [7.1, 8.0, 8.7], "optB88-vdW": [6.6, 7.7, 8.4], "RPBE": [6.6, 7.7, 8.4], "range": [1.0, 0.8, 0.7], "range_without_RPBE": [1.0, 0.8, 0.7]}}, "from_the_gas": {"about": "Of an ideal gas that is trapped at every collision, and then either leaves or takes this step, on 15 sites a nm². It assumes a free way to where the path begins, which may be a ready hole in the layer, so the real chance may be orders of magnitude lower.", "collisions_per_site_and_s_at_10_Pa": [6500.0, 5900.0, 5500.0], "log10_chance_per_collision_if_the_way_in_is_free": {"rev-vdW-DF2": [0.0, 0.0, 0.0], "r²SCAN+rVV10": [0.0, 0.0, 0.0], "optB88-vdW": [0.0, 0.0, 0.0], "RPBE": [-17.0, -15.0, -13.6], "range": [17.0, 15.0, 13.6], "range_without_RPBE": [0.0, 0.0, 0.0]}}}, "in_rev-vdW-DF2": {"apart": {"NiCp(NO)*": "Ni to 2 Si; N to 1 Ni and 2 Si; O to 1 Si"}, "along_the_path": {"before": {"eV_against_the_top_on_the_structures_mesh": -0.59, "parting_Ni1–N12_Å": 1.95, "bonded": "Ni to 3 Si; N to 1 Ni and 2 Si; O to 1 Si"}, "top": {"eV_against_the_top_on_the_structures_mesh": 0.0, "parting_Ni1–N12_Å": 2.87, "bonded": "Ni to 1 Ni and 1 Si; N to 1 Ni and 2 Si; O to 1 Si"}, "after": {"eV_against_the_top_on_the_structures_mesh": -0.16, "parting_Ni1–N12_Å": 3.47, "bonded": "Ni to 2 Ni and 1 Si; N to 1 Ni and 2 Si; O to 1 Si"}}, "at_the_top": {"bonds_to_the_slab_Å": {"Ni1–Si(s)": [2.19], "Ni1–Ni(s)": [2.44], "N12–Si(s)": [1.82, 1.84], "N12–Ni(s)": [2.07], "O13–Si(s)": [1.74]}, "own_bonds_Å": {"Ni1–C2": 2.19, "Ni1–C4": 2.13, "C2–C4": 1.42, "Ni1–C6": 2.06, "C4–C6": 1.43, "Ni1–C8": 2.1, "C6–C8": 1.44, "Ni1–C10": 2.19, "C2–C10": 1.42, "C8–C10": 1.43, "N12–O13": 1.45}, "bader_charge_e": -2.02, "bader_charges_e": {"Ni1": 0.22, "C2": -0.1, "C4": -0.09, "C6": -0.1, "C8": -0.11, "C10": -0.09, "N12": -1.26, "O13": -0.91}, "work_function_eV": {"the_layer_alone": 5.55, "with_it": 5.09}, "moment_of_the_cell_μB": 0.72, "wavenumbers_cm-1": "53i 95 106 113 136 163 244 267 278 318 367 388 550 551 583 677 790 797 806 814 823 843 890 905 994 1000 1038 1039 1113 1246 1310 1313 1405 1412 3142 3153 3158 3165 3183", "to_the_nearest_spectators_Å": ["H3–Cl(l) 2.52", "H9–Cl(l) 2.77", "O13–Cl(l) 2.80"], "structure_Å": "Ni1 0.00 0.00 1.40; C2 -0.89 -0.67 3.29; H3 -1.86 -1.14 3.42; C4 -0.62 0.72 3.31; H5 -1.35 1.51 3.43; C6 0.79 0.90 3.09; H7 1.31 1.86 3.05; C8 1.38 -0.40 2.94; H9 2.43 -0.61 2.78; C10 0.34 -1.36 3.08; H11 0.46 -2.44 2.98; N12 1.00 -2.40 0.19; O13 1.34 -3.45 1.12; Ni(s) -1.39 0.00 -0.60; Si(s) 0.76 0.99 -0.40; Ni(s) 1.55 -3.13 -1.67; Si(s) -0.65 -2.15 -0.52; Si(s) 2.49 -1.46 -0.37; Si(s) 2.31 -4.52 0.17; Cl(l) -3.92 -1.39 1.99; Cl(l) 3.89 1.64 2.05; Cl(l) 2.83 -5.65 1.98"}}, "notes": ["In RPBE the reactant lies above the free molecule at this structure, so barriers and rates from that state mean little there."], "run_times": ["a search for a fragment's layers with the learned potential PET-MAD (106 atoms): 2,197 s on 16 vCPUs (AMD EPYC).", "anneals by molecular dynamics, and relaxations with a learned potential, and not DFT (96 atoms): 116 s on one shared H100.", "relaxations with a learned potential, and not DFT (96 atoms): 2 s on one shared H100.", "rev-vdW-DF2 relaxation of a slab in our DFT code, 5 runs (96 atoms): 45 to 91 s each on 16 vCPUs (AMD EPYC).", "rev-vdW-DF2 single point on a slab in our DFT code, with a search for lower electronic states, 3 runs (96 to 109 atoms): 52 to 1,184 s each on 16 vCPUs (AMD EPYC, Intel Xeon).", "a search for a fragment's poses with the learned potential PET-MAD (103 atoms): 1,452 s on 16 vCPUs (AMD EPYC).", "a search for a step's saddles with the learned potential PET-MAD, 2 runs (103 to 109 atoms): 982 to 2,565 s each on 16 vCPUs (AMD EPYC).", "a search for a fragment's poses among spectators with the learned potential PET-MAD (109 atoms): 983 s on 16 vCPUs (AMD EPYC).", "rev-vdW-DF2 search for a saddle and its ends in our DFT code, with the learned potential PET-MAD choosing the steps (109 atoms): 5,565 s on 16 vCPUs (Intel Xeon).", "r²SCAN+rVV10 single point on a slab in our DFT code, with a search for lower electronic states (96 atoms): 182 s on 16 vCPUs (AMD EPYC).", "optB88-vdW single point on a slab in our DFT code, with a search for lower electronic states (96 atoms): 61 s on 16 vCPUs (AMD EPYC).", "RPBE single point on a slab in our DFT code, with a search for lower electronic states (96 atoms): 45 s on 16 vCPUs (AMD EPYC).", "r²SCAN+rVV10 single point on a slab in our DFT code, with a search for lower electronic states (109 atoms): 325 s on 32 vCPUs (AMD EPYC).", "optB88-vdW single point on a slab in our DFT code, with a search for lower electronic states (109 atoms): 311 s on 32 vCPUs (Intel Xeon).", "RPBE single point on a slab in our DFT code, with a search for lower electronic states (109 atoms): 127 s on 32 vCPUs (Intel Xeon).", "rev-vdW-DF2 force constants of an adsorbate by finite differences in our DFT code, 3 runs (109 atoms): 342 to 1,028 s each on 16 vCPUs (AMD EPYC, Intel Xeon)."]}